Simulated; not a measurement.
{"formula": "SiC", "space_group": "F-43m", "property": "orbital make-up of the electronic states", "method": {"name": "r²SCAN, with Löwdin's projections of the states", "program": "our DFT code", "known_error": "In our tests on 61 crystals, our DFT code and VASP agreed within 0.05 eV on a centre and 1 point on a share nine times in ten, but another choice of orbitals often changes a share by 10 to 60% of itself, and typically moves a centre by 0.1 eV, or by 0.3 for an early metal's d and 0.7 for a metal's p."}, "notes": ["Our DFT code projects the states on free atoms' orbitals, made orthogonal by Löwdin's method, and our own script averages over energy, so counts and shares are approximate.", "A shell's centre is the mean energy of the middle 80% of its filled states, over all its element's atoms, and its marks are the means around their 10% and 90% points. Its count includes its share of the bonds, so a formally empty shell has one too.", "Energies are from the valence-band top, and states are counted down to −17 eV. A shell may have gaps between its marks, so its centre is a mean and needn't be a level. Weight in a distant band can pull a mark far out, and the centre too.", "The shares of the highest filled and the lowest empty state are means over any states that are degenerate with them. Those within 0.3 eV can differ, since a flatter band nearby can outweigh that state.", "The remaining notes are on the crystal's structure and ground state.", "The gap in r²SCAN is typically 20 to 30% too narrow, by our tests."], "caution": "Some of these results are doubtful; see the notes after them.", "structure": {"cell": {"a": 4.356}, "sites": [["Si", "4a", 0, 0, 0], ["C", "4c", 0.25, 0.25, 0.25]], "relaxed_in": "r²SCAN", "starting_structure": "a measured one from the Crystallography Open Database"}, "values": {"filled_shells": {"Si 3p": {"electrons_per_atom": 2.0, "centre_eV": null, "lower_mark_eV": null, "upper_mark_eV": -1.7}, "C 2p": {"electrons_per_atom": 3.8, "centre_eV": -3.62, "lower_mark_eV": -7.6, "upper_mark_eV": -1.0}}, "shares_within_0.3_eV_of_the_valence_band_top_percent": {"C 2p": 88, "Si 3p": 8, "the rest": 4}, "shares_within_0.3_eV_of_the_conduction_band_bottom_percent": {"Si 3p": 53, "C 2p": 2, "the rest": 45}, "shares_of_the_highest_filled_state_percent": {"C 2p": 91, "Si 3p": 5, "the rest": 4}, "shares_of_the_lowest_empty_state_percent": {"Si 3p": 54, "the rest": 46}}, "ground_state": {"method": "r²SCAN", "program": "our DFT code", "energy_above_hull_meV_per_atom": 0, "magnetic_order": "none"}, "notes_on_the_results": {"notes": ["Part of Si 3p lies far down, among the s bands, which pull its lower mark down to −13.1 eV, and can pull its centre too, which comes out at −6.13 eV, so neither is given as a value.", "The rest of the states lies in shells that aren't named, such as most elements' outer s, or in no orbital, as between the atoms. At the conduction-band bottom it is so large that the named shells are a poor description.", "The remaining notes are on the crystal's structure and ground state.", "One structure of this formula that might lie lower, SiC (space group R3m, with 98 atoms in its primitive cell), went uncalculated, so the energy above the hull may be too low."]}, "run_times": {"this_property": ["Our DFT code, r²SCAN single point with density of states (2 atoms, 10×10×10 k-mesh, 22×22×22 k-mesh for the density of states): 5 s on 4 vCPUs (AMD EPYC)."]}}